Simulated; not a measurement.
{"formula": "Mg2Sn", "space_group": "Fm-3m", "property": "shifts of the vibrations at Γ with pressure", "method": {"name": "harmonic modes at Γ, from force constants by perturbation theory in r²SCAN, in cells with 1% less and more volume, with the shape and atoms relaxed", "program": "The DFT code, with our own scripts for the modes and their slopes", "known_error": "In our tests on 14 insulators without moments, half of 62 measured slopes, all under 10 cm⁻¹ per GPa, were met within 0.4, and nine in ten within 1.1."}, "notes": ["A Grüneisen parameter is −d ln ν/d ln V, and a slope is that times the frequency over the bulk modulus, both at zero pressure and 0 K.", "Polar modes are taken at their transverse frequencies.", "In our tests, two codes' Grüneisen parameters differed by up to 0.15 for lines above 170 cm⁻¹, and mostly by up to 0.4 for those from 90 to 150, and none under 90 was compared.", "The values leave out spin–orbit coupling.", "The remaining notes are on the crystal's structure and ground state.", "With spin–orbit coupling a gap in r²SCAN is usually too narrow, so it needn't be nearer the real one than the gap without."], "caution": "The crystal's structure or ground state is in some doubt; see the notes after the results.", "values": {"highest_mode_slope_cm-1_per_GPa": 6.8, "highest_mode_gruneisen_parameter": 1.4, "least_gruneisen_parameter_of_modes_from_50_cm-1": 1.4, "modes": [{"frequency_cm-1": 193, "symmetry": "T1u", "allowed_in": "infrared", "gruneisen_parameter": 1.85, "slope_cm-1_per_GPa": 7.7, "kinetic_energy_and_motion": "Mg 71%, Sn 29%"}, {"frequency_cm-1": 225, "symmetry": "T2g", "allowed_in": "Raman", "gruneisen_parameter": 1.4, "slope_cm-1_per_GPa": 6.8, "kinetic_energy_and_motion": "Mg 100%"}], "bulk_modulus_GPa": 46}, "measured": ["The measured highest Raman-active phonon that isn't an LO mode is 221 cm⁻¹, at room temperature, by Raman scattering, on a polycrystal (Yasseri et al., Physica Status Solidi (RRL) – Rapid Research Letters, 2020).", "A measured frequency includes anharmonicity, which a harmonic one leaves out, and a mode that the measurement doesn't see can lie higher.", "Measured: bulk modulus 41.66 GPa (298 K, adiabatic).", "Measured: bulk modulus 41.3 GPa (single crystal, from measured single-crystal elastic constants).", "Measured: bulk modulus 41.3 GPa (Voigt average from measured stiffnesses)."], "structure": {"cell": {"a": 6.76}, "sites": [["Mg", "8c", 0.25, 0.25, 0.25], ["Sn", "4a", 0, 0, 0]], "relaxed_in": "r²SCAN", "starting_structure": "a measured one from the Crystallography Open Database"}, "ground_state": {"method": "r²SCAN", "program": "dft", "energy_above_hull_meV_per_atom": 0, "magnetic_order": "none"}, "notes_on_the_results": {"notes": ["A separate calculation of its harmonic spectrum, by frozen waves, found no imaginary mode at its own wavevectors.", "The remaining notes are on the crystal's structure and ground state.", "In r²SCAN, a gap as narrow as this crystal's is often half the real one, or less."]}, "run_times": {"this_property": ["r²SCAN relaxation in a fixed cell, 3 runs (3 atoms, 8×8×8 k-mesh, 1 step): 5 to 6 s each on 4 vCPUs (AMD EPYC), summing to 16 s.", "r²SCAN DFPT Γ-point phonons with their ground state, 3 runs (3 atoms, 6×6×6 k-mesh): 10 to 12 s each on 4 vCPUs (AMD EPYC), summing to 32 s.", "Together these used 3.2 vCPU-minutes."]}}